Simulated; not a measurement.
{"formula": "Ba3WO6", "space_group": "Fm-3m", "property": "relaxed structure and formation energy", "method": {"name": "r²SCAN", "program": "dft", "known_error": "On oxides and halides in our tests, it missed measured formation enthalpies by 0.07 eV per atom and volumes by 1% on average."}, "notes": ["A learned potential took the relaxation's first steps, and DFT finished it. No distortion of lower symmetry was looked for, except any that an order of spins or orbitals brings, so the crystal may be unstable against one.", "The values with spin–orbit coupling rest on a further run, with no atom moved. All the others leave it out.", "The hull is built from a list of measured and predicted phases of these elements, in the same method. Most of those were relaxed by a learned potential and then loosely by DFT, which in a few left the potential's cell as it was.", "In our tests the cohesive energies of 22 transition metals missed by 0.4 eV per atom on average, and a compound carries its elements' errors in proportion.", "A label such as Ba1 counts that element's sites, in the structure's order.", "The formation energy is relative to bcc Ba, bcc W and O₂ molecules.", "A real form can lie above another if it is made at high pressure or temperature. DFT can also misrank two forms, as r²SCAN puts rutile above anatase, and hcp Co above bcc.", "In a wide-gap oxide of Ti, V, Nb, Ta, Mo or W, the gap in r²SCAN is typically 0 to 15% below the measured edge of absorption, by our tests."], "caution": "Some of these results are doubtful; see the notes after them.", "values": {"formation_energy_eV_per_atom": -2.834, "energy_above_hull_meV_per_atom": 106, "cohesive_energy_eV_per_atom": 5.95, "band_gap_eV": 3.14, "gap_is_direct": false, "least_direct_gap_eV": 3.18, "density_g_per_cm3": 6.62, "volume_Å3_per_atom": 17.34, "magnetic_order": "none", "formation_energy_with_spin_orbit_eV_per_atom": -2.829, "band_gap_with_spin_orbit_eV": 3.13, "least_direct_gap_with_spin_orbit_eV": 3.13, "dimensions_of_bonding": 3, "is_polar": false, "nearest_neighbours_Å": {"W–O": 1.92, "Ba–O": 2.51}, "neighbours": {"Ba1": "6 O at 2.51 Å [BaO₆ octahedron]", "Ba2": "12 O at 3.14 Å [BaO₁₂ cuboctahedron]", "W": "6 O at 1.92 Å [WO₆ octahedron]", "O": "1 W at 1.92 Å and 5 Ba (1 at 2.51 and 4 at 3.14 Å)"}, "shortest_distances_of_other_pairs_Å": {"Ba–Ba": 3.83, "Ba–W": 3.83}, "lowest_mixture_of_other_formulas": [{"formula": "Ba2WO5", "space_group": "Pnma", "share_of_atoms": 0.8, "formation_energy_eV_per_atom": -2.951, "structure_is_from": "the Materials Project"}, {"formula": "BaO", "space_group": "Fm-3m", "share_of_atoms": 0.2, "formation_energy_eV_per_atom": -2.759, "structure_is_from": "the Materials Project"}], "energy_above_that_mixture_meV_per_atom": 79}, "structure": {"cell": {"a": 8.853}, "sites": [["Ba", "4a", 0, 0, 0], ["Ba", "8c", 0.25, 0.25, 0.25], ["W", "4b", 0.5, 0.5, 0.5], ["O", "24e", 0.2831, 0, 0]], "relaxed_in": "r²SCAN", "before_relaxation": {"source": "a calculated one from the Materials Project", "space_group": "Fm-3m", "cell": {"a": 9.087}, "sites": [["Ba", "4a", 0, 0, 0], ["Ba", "8c", 0.25, 0.25, 0.25], ["W", "4b", 0.5, 0.5, 0.5], ["O", "24e", 0.2855, 0, 0]]}}, "notes_on_the_results": {"notes": ["In a separate calculation of its elastic constants at 0 K, a strain lowered the structure's energy, so it came out mechanically unstable. These values are for it undistorted.", "The crystal lies 106 meV per atom above another structure of this formula, one built by analogy with a form of Sr₃WO₆, in space group P1. That structure has a formation energy of −2.940 eV per atom and 16.4 Å³ per atom, and is listed with 60 atoms in its primitive cell. On its own mesh of k-points, that structure's gap is 3.3 eV in r²SCAN.", "The relaxed crystal is itself among the listed phases, one from the Materials Project, and the Materials Project or the COD lists a sample in its space group.", "No moments survive from a start with parallel spins.", "The band gap is indirect, from Γ to X. The least direct gap lies at X."]}, "run_times": {"relaxation_and_ground_state": ["r²SCAN single point, 3 runs (10 atoms): from 3 s (4×4×4 k-mesh) to 8 s (4×4×4 k-mesh, spin-polarised) on 4 vCPUs (Intel Xeon), summing to 15 s.", "r²SCAN relaxation (10 atoms, 4×4×4 k-mesh, 4 steps): 8 s on 4 vCPUs (Intel Xeon).", "r²SCAN single point with band energies, 3 runs (10 atoms, 4×4×4 k-mesh): from 4 s (bands at 22 k-points) to 5 s (bands at 32 k-points) on 4 vCPUs (Intel Xeon), summing to 13 s.", "r²SCAN+SOC single point with band energies (10 atoms, 4×4×4 k-mesh, bands at 8 k-points): 29 s on 4 vCPUs (Intel Xeon 6975P-C).", "Together these used 4.3 vCPU-minutes."]}}